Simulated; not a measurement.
{"formula": "K2Mg(CO3)2", "space_group": "R-3m", "property": "the elastic constants, and the bulk, shear and Young's moduli", "method": {"name": "small strains, starting from the crystal as relaxed in AM05", "program": "VASP 6.6.1", "run_in": "AM05", "as_run": ["VASP strained the relaxed crystal, in AM05."], "by_quantity": ["bulk modulus: AM05, Hill's mean"], "in_general": "The cell is strained slightly along each independent direction, its atoms are relaxed, and the elastic constants are read from the stresses, in the ground state's own method and magnetic order. The moduli are Hill's means for a dense polycrystal at 0 K. They say how a perfect crystal gives at first, and nothing of when it yields or breaks. Our DFT code, VASP or ABINIT gives the forces and stresses, and our own scripts fit the constants to them. Outside our DFT code they also relax the atoms, and they correct VASP's stress for its cutoff."}, "notes": ["VASP strained the relaxed crystal, in AM05."], "caution": "Some of these results are doubtful; see the notes after them.", "structure": {"cell": {"a": 5.175, "c": 17.571}, "sites": [["K", "6c", 0, 0, 0.2118], ["Mg", "3a", 0, 0, 0], ["C", "6c", 0, 0, 0.4033], ["O", "18h", 0.1442, 0.8558, 0.5954]], "relaxed_in": "AM05", "starting_structure": "a calculated one from the Materials Project"}, "values": {"bulk_modulus_in_GPa": 49, "shear_modulus_in_GPa": 27, "Young's_modulus_in_GPa": 67}, "notes_on_the_results": {"notes": ["Elastic constants in GPa (atoms relaxed under strains of about 1%, x along a and y in the plane of a and b): C₁₁ = 150, C₁₂ = 46.9, C₁₃ = 19.1, C₃₃ = 47.5, C₄₄ = 12.2, C₁₄ = −1.2.", "A polycrystal, by Hill's mean: bulk modulus 48.7 GPa, shear modulus 26.6 GPa, Young's modulus 67.5 GPa, Poisson's ratio 0.27. The crystal is so anisotropic that the mean is only a rough guide, since Reuss's and Voigt's bounds put the bulk modulus between 40.0 and 57.4 GPa and the shear modulus between 20.6 and 32.6 GPa."]}, "run_times": {"this_calculation": ["The learned potential PET-OMat, finite-difference Hessian to precondition DFT's relaxation, 5 runs (11 atoms): 14 to 20 s each on 4 vCPUs (AMD EPYC), summing to 79 s.", "VASP, AM05 relaxation in a fixed cell for the elastic constants, 5 runs (11 atoms, 196 k-points): from 81 s (2 steps) to 4.8 min (4 steps) on 16 vCPUs (AMD EPYC), summing to 19 min.", "Together these used 5.1 vCPU-hours."]}}